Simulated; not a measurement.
{"formula": "Ba2CuSn2F14", "space_group": "C2/c", "property": "relaxed structure and formation energy", "method": {"name": "r²SCAN+U (U = 3 eV on Cu)", "program": "dft", "known_error": "On oxides, oxysalts and halides of mono- and divalent Cu in our tests, each left out of the fit of its elements' energies, it missed measured formation enthalpies by 0.02 eV per atom on average. Its competing phases and elements may have used any of our builds. Put on one zero, their energies agreed within 0.13 meV per atom in nine of ten, but about one magnetic run in fifty ended in another state."}, "notes": ["The values with spin–orbit coupling rest on a further run, with no atom moved and the spins started along c. All the others leave it out.", "The hull is built from a list of measured and predicted phases of these elements, in the same method. Most of those were relaxed by a learned potential and then loosely by DFT, which in a few left the potential's cell as it was.", "The energies of the metals with a U, and of O₂, F₂ and Cl₂, each have a shift that is fitted to measured formation enthalpies.", "A label such as F1 counts that element's sites, in the structure's order.", "The formation energy is relative to bcc Ba, Cu's fitted energy, grey Sn and F₂'s fitted energy.", "Our list of phases has no other structure of this formula, so none was compared.", "The relaxed crystal is itself among the listed phases, one from the Materials Project.", "In our tests on five chlorides and bromides, the gap in r²SCAN with a U was up to 1.5 eV too narrow. We have tested no fluoride, whose gap may be several eV too narrow.", "r²SCAN+U can choose the wrong magnetic order, or give one to a crystal that really has none."], "caution": "Some of these results are doubtful; see the notes after them.", "values": {"formation_energy_eV_per_atom": -3.083, "energy_above_hull_meV_per_atom": 65, "band_gap_eV": 3.63, "gap_is_direct": false, "least_direct_gap_eV": 3.64, "density_g_per_cm3": 4.83, "volume_Å3_per_atom": 15.24, "magnetic_order": "ferromagnetic", "kind_of_order_is_decided_in_this_method": false, "net_moment_μB_per_formula_unit": 1.0, "formation_energy_with_spin_orbit_eV_per_atom": -3.08, "band_gap_with_spin_orbit_eV": 3.61, "dimensions_of_bonding": 3, "is_polar": false, "nearest_neighbours_Å": {"Cu–F": 1.82, "Sn–F": 1.93, "Ba–F": 2.57}, "neighbours": {"Ba": "11 F at 2.57 to 3.15 Å [1 more F at 3.36 Å]", "Cu": "6 F (2 at 1.82, 2 at 2.06 and 2 at 2.37 Å, the nearest two 180° apart) [CuF₆ octahedron, uneven bonds, angles 81 to 99°]", "Sn": "6 F at 1.93 to 2.02 Å [SnF₆ octahedron, angles 82 to 101°]", "F1": "1 Sn at 1.93 Å and 1 Ba at 2.63 Å", "F2": "1 Cu at 1.82 Å and 1 Ba at 2.57 Å", "F3": "1 Sn at 2.02 Å, 1 Cu at 2.06 Å (Sn–F–Cu 128°) and 1 Ba at 2.85 Å", "F4 and F7": "1 Sn at 1.94 to 2.00 Å and 2 Ba at 2.84 to 3.15 Å", "F5": "1 Sn at 2.00 Å, 1 Cu at 2.37 Å (Sn–F–Cu 122°) and 2 Ba at 2.97 and 3.05 Å", "F6": "1 Sn at 1.99 Å and 2 Ba at 2.70 and 2.78 Å"}, "shortest_distances_of_other_pairs_Å": {"Cu–Sn": 3.66, "Ba–Sn": 3.72, "Ba–Cu": 3.91}, "lowest_mixture_of_other_formulas": [{"formula": "BaSnF6", "space_group": "R-3", "share_of_atoms": 0.842, "formation_energy_eV_per_atom": -3.386, "structure_is_from": "the Materials Project"}, {"formula": "CuF2", "space_group": "P2_1/c", "share_of_atoms": 0.158, "formation_energy_eV_per_atom": -1.878, "structure_is_from": "the Materials Project"}], "energy_above_that_mixture_meV_per_atom": 65}, "structure": {"cell": {"a": 14.222, "b": 5.304, "c": 15.369, "beta": 92.8}, "sites": [["Ba", "8f", 0.1837, 0.4351, 0.1233], ["Cu", "4a", 0, 0, 0], ["Sn", "8f", 0.1173, 0.479, 0.3723], ["F", "8f", 0.0115, 0.437, 0.661], ["F", "8f", 0.0614, 0.0796, 0.103], ["F", "8f", 0.0797, 0.3189, 0.4844], ["F", "8f", 0.1345, 0.1825, 0.301], ["F", "8f", 0.1319, 0.2085, 0.9446], ["F", "8f", 0.1794, 0.3303, 0.7794], ["F", "8f", 0.2521, 0.0825, 0.5783]], "relaxed_in": "r²SCAN+U (U = 3 eV on Cu)", "before_relaxation": {"source": "a calculated one from the Materials Project", "space_group": "C2/c", "cell": {"a": 14.629, "b": 5.452, "c": 15.686, "beta": 92.41}, "sites": [["Ba", "8f", 0.1773, 0.4223, 0.1278], ["Cu", "4a", 0, 0, 0], ["Sn", "8f", 0.12, 0.4767, 0.3721], ["F", "8f", 0.0082, 0.4358, 0.6535], ["F", "8f", 0.0603, 0.0706, 0.102], ["F", "8f", 0.0858, 0.291, 0.4804], ["F", "8f", 0.125, 0.2096, 0.2881], ["F", "8f", 0.1405, 0.2442, 0.9541], ["F", "8f", 0.1762, 0.3104, 0.7816], ["F", "8f", 0.2499, 0.1158, 0.5878]]}}, "notes_on_the_results": {"notes": ["DFT reaches this structure both by itself and after a learned potential has taken the relaxation's first steps. No distortion of lower symmetry was looked for, except any that an order of spins or orbitals brings, so the crystal may be unstable against one.", "The lowest orders that were compared lie within 1 meV per magnetic atom of each other, so in this method the crystal would order only below about 10 K, if at all, unless other pairs of spins couple more strongly.", "Through its 11 F, Ba shares a face with 1 Sn, edges with 3 Ba, 1 Cu and 3 Sn, and corners with 2 Ba, 2 Cu and 1 Sn. Through its 6 F, Cu shares edges with 2 Ba, and corners with 4 Ba and 4 Sn. Through its 6 F, Sn shares a face with 1 Ba, edges with 3 Ba, and corners with 1 Ba and 2 Cu.", "The magnetic order is undecided, since the lowest states are too close to rank with confidence.", "Occupations of the d shells' natural orbitals, out of 1 for each spin, with U = 3 eV on Cu: Cu, majority 1.00, 0.99 × 3, 0.98 and minority 1.00 × 2, 0.99 × 2, 0.22.", "The electrons with a U may settle in several states, and this is the lowest that a search found in this cell.", "The band gap is indirect, from the zone-boundary point k = (0.5, 0.5, 0) to Γ. Both edges of the gap belong to the minority spin. The least direct gap within one spin lies at Γ. Here k is in the reciprocal axes of the conventional cell."]}, "run_times": {"relaxation_and_ground_state": ["The learned potential PET-MAD, first guess at the structure, which DFT may not use (38 atoms): 12 s on 4 vCPUs (Intel Xeon).", "r²SCAN+U single point, 19 runs (spin-polarised): from 11 s (38 atoms, 12 k-points, light settings) to 73 s (38 atoms, 80 k-points) on 16 vCPUs (AMD EPYC), summing to 8.6 min.", "r²SCAN+U single point (38 atoms, 12 k-points, light settings): 13 s on 4 vCPUs (AMD EPYC).", "r²SCAN+U search for the lowest filling of the orbitals, 3 runs (38 atoms, 5 k-points, spin-polarised, light settings): 41 s to 2.6 min each on 4 vCPUs (AMD EPYC), summing to 5.5 min.", "r²SCAN+U relaxation, 2 runs (38 atoms, spin-polarised): 40 s (24 k-points, 6 steps) and 43 s (12 k-points, 9 steps) on 16 vCPUs (AMD EPYC).", "r²SCAN+U single point with band energies, 3 runs (38 atoms, spin-polarised): from 22 s (12 k-points, bands at 10 k-points) to 71 s (80 k-points, bands at 35 k-points) on 16 vCPUs (AMD EPYC), summing to 2.3 min.", "r²SCAN+U+SOC single point with band energies (38 atoms, 12 k-points, bands at 10 k-points): 52 s on 16 vCPUs (AMD EPYC).", "Together these used 3.9 vCPU-hours."]}}